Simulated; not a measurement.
{"formula": "NiFe2I6Br2", "space_group": "P-3", "property": "relaxed structure and formation energy", "method": {"name": "r²SCAN+U+rVV10 (U = 2.4 eV on Ni and 2.5 eV on Fe)", "program": "dft", "known_error": "On oxides and halides with a U in our tests, it missed measured formation enthalpies by 0.03 eV per atom and volumes by 2% on average. Its competing phases and elements may have used any of our builds. Put on one zero, their energies agreed within 0.13 meV per atom in nine of ten, but about one magnetic run in fifty ended in another state."}, "notes": ["A learned potential took the relaxation's first steps, and DFT finished it. No distortion of lower symmetry was looked for, except any that an order of spins or orbitals brings, so the crystal may be unstable against one.", "The values with spin–orbit coupling rest on a further run, with no atom moved and the spins started along c. All the others leave it out.", "The hull is built from a list of measured and predicted phases of these elements, in the same method. Most of those were relaxed by a learned potential and then loosely by DFT, which in a few left the potential's cell as it was.", "The energies of the metals with a U, and of O₂, F₂ and Cl₂, each have a shift that is fitted to measured formation enthalpies.", "Our list of phases has no other structure of this formula, so none was compared.", "In our tests on five chlorides and bromides, the gap in r²SCAN with a U was up to 1.5 eV too narrow.", "With spin–orbit coupling a gap in r²SCAN+U+rVV10 is usually too narrow, so it needn't be nearer the real one than the gap without.", "r²SCAN+U+rVV10 can choose the wrong magnetic order, or give one to a crystal that really has none."], "caution": "Some of these results are doubtful; see the notes after them.", "structure": {"cell": {"a": 7.03, "c": 9.559}, "sites": [["Ni", "1a", 0, 0, 0], ["Fe", "2d", "1/3", "2/3", 0.2554], ["I", "6g", -0.0113, 0.3114, 0.1713], ["Br", "2d", "1/3", "2/3", 0.4948]], "relaxed_in": "r²SCAN+U+rVV10 (U = 2.4 eV on Ni and 2.5 eV on Fe)", "before_relaxation": {"source": "a calculated one from the Alexandria database", "space_group": "P-3", "cell": {"a": 7.08, "c": 9.934}, "sites": [["Ni", "1a", 0, 0, 0], ["Fe", "2d", "1/3", "2/3", 0.2446], ["I", "6g", 0.0001, 0.3109, 0.163], ["Br", "2d", "1/3", "2/3", 0.475]]}}, "values": {"formation_energy_eV_per_atom": -0.272, "energy_above_hull_meV_per_atom": 151, "band_gap_eV": 1.17, "gap_is_direct": false, "least_direct_gap_eV": 1.53, "density_g_per_cm3": 4.43, "volume_Å3_per_atom": 37.19, "magnetic_order": "ferrimagnetic", "kind_of_order_is_decided_in_this_method": false, "net_moment_μB_per_formula_unit": 8.0, "formation_energy_with_spin_orbit_eV_per_atom": -0.263, "band_gap_with_spin_orbit_eV": 0.83, "dimensions_of_bonding": 2, "is_polar": false, "nearest_neighbours_Å": {"Fe–Br": 2.29, "Fe–I": 2.59, "Ni–I": 2.77}, "neighbours": {"Ni": "6 I at 2.77 Å [NiI₆ octahedron]", "Fe": "1 Br at 2.29 Å and 3 I at 2.59 Å [FeBrI₃ tetrahedron]", "I": "1 Fe at 2.59 Å and 1 Ni at 2.77 Å (Fe–I–Ni 124°)", "Br": "1 Fe at 2.29 Å"}, "lowest_mixture_of_other_formulas": [{"formula": "FeBr2", "space_group": "P-3m1", "share_of_atoms": 0.273, "formation_energy_eV_per_atom": -0.838, "structure_is_from": "the Materials Project"}, {"formula": "FeI2", "space_group": "C2/m", "share_of_atoms": 0.273, "formation_energy_eV_per_atom": -0.431, "structure_is_from": "the Materials Project"}, {"formula": "NiI2", "space_group": "R-3m", "share_of_atoms": 0.273, "formation_energy_eV_per_atom": -0.283, "structure_is_from": "the Materials Project"}, {"formula": "I2", "share_of_atoms": 0.182}], "energy_above_that_mixture_meV_per_atom": 151}, "notes_on_the_results": {"notes": ["Through its 6 I, Ni shares corners with 6 Fe. Through its 3 I and 1 Br, Fe shares corners with 3 Ni.", "The strongest bonds, judged by their lengths, form layers, and the shortest contact between those is I–Br at 3.96 Å.", "The formation energy is relative to Ni's fitted energy, Fe's fitted energy, solid I₂ and solid Br₂.", "The magnetic order is undecided, since the lowest states are too close to rank with confidence.", "Occupations of the d shells' natural orbitals, out of 1 for each spin, with U = 2.5 eV on Fe and 2.4 eV on Ni: Ni, majority 1.00 × 3, 0.99 × 2 and minority 1.00 × 3, 0.26 × 2; Fe, majority 1.00 × 4, 0.99 and minority 0.31 × 2, 0.29, 0.12 × 2.", "The band gap runs from the top of the valence bands at Γ in the majority spin to the bottom of the conduction bands at M in the other. The least direct gap within one spin lies at a point near k = (0.21, 0.16, 0.21). Here k is in the reciprocal axes of the conventional cell."]}, "run_times": {"relaxation_and_ground_state": ["The learned potential PET-OMat, first guess at the structure, which DFT may not use (11 atoms): 10 s on 4 vCPUs (AMD EPYC).", "r²SCAN+U+rVV10 single point, 9 runs (spin-polarised): from 11 s (11 atoms, 18 k-points, light settings) to 31 s (11 atoms, 24 k-points) on 4 vCPUs (Intel Xeon), summing to 2.8 min.", "r²SCAN+U+rVV10 single point, 4 runs (22 atoms, 16 k-points, spin-polarised, light settings): 22 to 35 s each on 16 vCPUs (Intel Xeon), summing to 1.7 min.", "r²SCAN+U+rVV10 relaxation, 6 runs (spin-polarised): from 19 s (11 atoms, 24 k-points, 6 steps) to 29 s (11 atoms, 108 k-points, 2 steps) on 16 vCPUs (Intel Xeon), summing to 2.3 min.", "r²SCAN+U+rVV10 single point (11 atoms, 18 k-points, light settings): 27 s on 4 vCPUs (Intel Xeon).", "r²SCAN+U+rVV10 single point with band energies, 4 runs (11 atoms, spin-polarised): from 9 s (18 k-points, bands at 16 k-points) to 69 s (108 k-points, bands at 55 k-points) on 16 vCPUs (Intel Xeon), summing to 1.9 min.", "r²SCAN+U+rVV10+SOC single point with band energies, 2 runs (11 atoms, 18 k-points): 21 s (bands at 16 k-points) and 32 s (with a search for the band edges over many further k-points) on 16 vCPUs (Intel Xeon).", "Together these used 2.1 vCPU-hours."]}}